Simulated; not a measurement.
{"formula": "RbNa2(CO3)2", "space_group": "C2/m", "property": "band gap", "method": {"name": "HSE06, without phonons or spin–orbit coupling", "program": "dft", "known_error": "In our tests HSE06 and r²SCAN disagreed on which magnets are half-metals, as on Co₂MnSi and Co₂FeSi, and we have no test of one spin's gap against measurement."}, "notes": ["HSE06 exaggerates a metal's splitting of the spins, and can make a half-metal of one that really has no such gap, or no moments.", "The calculation keeps the crystal's symmetry, so it could miss a gap that needs orbitals or charges to order, or atoms to pair.", "The remaining notes are on the crystal's structure and ground state.", "r²SCAN can give a metal moments that are too large, or that the real one lacks, and can choose the wrong order."], "caution": "The crystal's structure or ground state is in some doubt; see the notes after the results.", "values": {"band_gap_eV": 0.0, "gap_of_one_spin_eV": 6.65, "sizes_of_the_largest_moments_within_atomic_spheres_μB": {"O": 0.11}}, "structure": {"cell": {"a": 10.399, "b": 5.823, "c": 5.948, "beta": 115.74}, "sites": [["Rb", "2a", 0, 0, 0], ["Na", "4i", 0.3191, 0, 0.6969], ["C", "4i", 0.3516, 0, 0.2565], ["O", "4i", 0.4321, 0, 0.1449], ["O", "8j", 0.1897, 0.3111, 0.6869]], "relaxed_in": "r²SCAN", "starting_structure": "a calculated one from the Alexandria database"}, "ground_state": {"method": "r²SCAN", "program": "dft", "energy_above_hull_meV_per_atom": 69, "band_gap_eV": 0.0, "magnetic_order": "ferromagnetic", "kind_of_order_is_decided_in_this_method": false}, "notes_on_the_results": {"notes": ["It is a half-metal in HSE06: the majority spin has a gap of 6.65 eV, with the Fermi level about 1.4 eV above the gap's lower edge.", "In r²SCAN it is a half-metal too.", "The remaining notes are on the crystal's structure and ground state.", "The ground state's Fermi level lies about 0.2 eV above a gap of about 0.4 eV, with 1 electron between them for every 11 atoms, and about 0.2 eV below a gap of about 4.6 eV, with 1 hole between them for every 11 atoms. The crystal's carriers and moments are those of holes in its anions' p bands. A functional without exact exchange spreads such holes too far, and so can a hybrid on the same symmetric structure. A real crystal would probably trap them, on single anions or in bonds between two, and not be a magnetic metal."]}, "run_times": {"this_property": ["HSE06 single point with band energies (11 atoms, 100 k-points, bands at 14 k-points, spin-polarised): 57 s on 16 vCPUs (Intel Xeon)."]}}